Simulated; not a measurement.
{"formula": "Li6Sr3Ta2O11", "space_group": "Pmma", "property": "effective masses", "method": {"name": "r²SCAN without spin–orbit coupling or phonons, as the bare bands' conductivity masses, averaged over each edge's carriers at 300 K", "program": "The DFT code and BoltzTraP2 26.3.1", "known_error": "We have no test on bands as narrow as its holes', whose masses depend strongly on the functional, and whose real carriers often hop as small polarons, while in our tests the electrons' masses of 12 semiconductors were 8% off HSE06's."}, "notes": ["A carrier's mass is the harmonic mean over directions.", "The distance to the next band is the least at one k-point, among the states within 0.1 eV of the edge.", "Spin–orbit coupling on its heavy atoms can change the masses markedly.", "Values are capped at 50 mₑ. A heavier mass is only rough, and the interpolation's noise can make it far too light.", "Coordinates of k are in the reciprocal axes of the conventional cell.", "The remaining notes are on the crystal's structure and ground state.", "In a wide-gap oxide of Ti, V, Nb, Ta, Mo or W, the gap in r²SCAN is typically 0 to 15% below the measured edge of absorption, by our tests."], "values": {"electron_mass_mₑ": 1.4, "electron_masses_by_direction_mₑ": {"along b": 1.2, "along a": 1.3, "along c": 1.8}, "electron_density_of_states_mass_mₑ": 1.3, "effective_density_of_conduction_states_at_300_K_per_cm3": 3.7e+19, "conduction_bottom_at": "zone-boundary point k = (0, 0, 0.5)", "distance_to_the_next_conduction_band_eV": 0.09, "hole_mass_mₑ": 3.0, "hole_masses_by_direction_mₑ": {"along a": 1.3, "along c": 4.8, "along b": "over 50"}, "hole_density_of_states_mass_mₑ": 3.9, "effective_density_of_valence_states_at_300_K_per_cm3": 1.9e+20, "valence_top_at": "Γ", "distance_to_the_next_valence_band_eV": 0.13}, "structure": {"cell": {"a": 10.566, "b": 8.329, "c": 5.816}, "sites": [["Li", "4g", 0, 0.3561, 0], ["Li", "4k", 0.25, 0.1457, 0.15], ["Li", "4k", 0.25, 0.315, 0.7813], ["Sr", "2e", 0.25, 0, 0.6166], ["Sr", "4h", 0, 0.2633, 0.5], ["Ta", "2a", 0, 0, 0], ["Ta", "2f", 0.25, 0.5, 0.2616], ["O", "2f", 0.25, 0.5, 0.9414], ["O", "4i", 0.1071, 0, 0.2813], ["O", "4j", 0.061, 0.5, 0.2511], ["O", "4k", 0.25, 0.3014, 0.4297], ["O", "8l", 0.1105, 0.1739, 0.8684]], "relaxed_in": "r²SCAN", "starting_structure": "a measured one from the Crystallography Open Database"}, "ground_state": {"method": "r²SCAN", "program": "dft", "energy_above_hull_meV_per_atom": 0, "magnetic_order": "none"}, "notes_on_the_results": {"notes": ["Holes, whose edge lies at Γ: 1.30 mₑ along a, 4.77 along c and 66 along b, with a harmonic mean of 3.02. Their density-of-states mass, with all bands and valleys, is 3.89 mₑ. At the edge's own wavevector, the next band lies 0.24 eV lower. Among the states within 0.1 eV of the edge, that vertical distance falls to about 0.13 eV."]}, "run_times": {"this_property": ["r²SCAN single point with band energies, 6 runs (44 atoms, 24 k-points): from 9 s (bands at 4 k-points) to 75 s (bands at 320 k-points) on 16 vCPUs (AMD EPYC), summing to 4.4 min.", "BoltzTraP2, band interpolation and Boltzmann transport (44 atoms, 13 bands, 419 irreducible k-points): 12 s on 4 vCPUs (AMD EPYC).", "Together these used 71 vCPU-minutes."]}}